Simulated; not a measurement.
{"series": "Core levels after a step on several surfaces: EtSH dissociates at a bond to H", "what_changes": "the surface", "about": "These values are gathered from the members' own records, and the series may have further members that aren't given here. A pair of members is compared in the methods that have both. The methods disagree on it if two put it in opposite orders, each by more than any stated margin, and it's otherwise too close to tell if one is within that margin. Signs are counted likewise. A percentage is null where the mean size is within the margin. Agreement between methods doesn't show that they're right.", "quantities": [{"quantity": "S 2p3/2 binding energy from the Fermi level, in eV", "methods_and_checks": ["Plane-wave PAW DFT in VASP 6.6.1, as the difference of total energies with and without a core hole, corrected on a surface for the hole's periodic images. Each functional takes the same structure, which r²SCAN+rVV10 in our DFT code relaxed, mostly from a learned potential's proposal. Each element's binding energies are tied to one measured line, so the functionals' agreement on their size shows little, and it's their changes between members that test them. The runs have a frozen core, and on our test molecules r²SCAN's 2p shifts of Al, Si, P and S were on average 6 to 7% larger than all-electron PySCF's, by up to 0.6 eV, and some metals' were off by as large a share or more. A small shift whose initial- and final-state parts nearly cancel can be off by a larger one. A member with unlike atoms of an element gives the sort that its note names. Unless the quantity names an element, that atom can be of another element from one member to the next, as the one that binds comes first. Outside metals each face has its own zero, its vacuum level, so a change of binding energy between faces includes that of their potentials, and spectra wouldn't show it as it stands. Members can differ in their site and coverage, and their own records have the known errors."], "members": [{"member": "bare Co(0001)", "note": "2p3/2 of S in C2H5S, bonded to C, and to 3 Co of the surface; its sort is unchecked against measurements", "r²SCAN": 162.11, "RPBE": 162.21, "PBEsol": 162.28}, {"member": "bare Cu(111)", "note": "2p3/2 of S in C2H5S, bonded to C, and to 2 Cu of the surface; its sort is unchecked against measurements", "r²SCAN": 161.64, "RPBE": 161.73, "PBEsol": 161.78}, {"member": "bare Mo(110)", "note": "2p3/2 of S in C2H5S, bonded to C, and to 3 Mo of the surface; its sort is unchecked against measurements", "r²SCAN": 162.75, "RPBE": 162.79, "PBEsol": 162.86}, {"member": "bare Ru(0001)", "note": "2p3/2 of S in C2H5S, bonded to C, and to 3 Ru of the surface; its sort is unchecked against measurements", "r²SCAN": 162.79, "RPBE": 162.84, "PBEsol": 162.91}, {"member": "bare W(110)", "note": "2p3/2 of S in C2H5S, bonded to C, and to 3 W of the surface; its sort is unchecked against measurements", "r²SCAN": 162.88, "RPBE": 162.92, "PBEsol": 162.98}], "agreement": {"margin": 0.1, "all methods": {"on_each_member's_sign": {"agree": 5, "disagree": 0}, "on_each_pair's_order": {"agree": 8, "disagree": 0, "too_close_to_tell": 2}}, "RPBE against r²SCAN": {"on_each_member's_sign": {"agree": 5, "disagree": 0}, "on_each_pair's_order": {"agree": 8, "disagree": 0, "too_close_to_tell": 2}, "mean_difference": 0.064, "mean_absolute_difference_as_percent_of_the_mean_size": 0.0, "mean_absolute_difference_in_changes_between_members_as_percent_of_their_mean_size": 5.4}, "PBEsol against r²SCAN": {"on_each_member's_sign": {"agree": 5, "disagree": 0}, "on_each_pair's_order": {"agree": 8, "disagree": 0, "too_close_to_tell": 2}, "mean_difference": 0.128, "mean_absolute_difference_as_percent_of_the_mean_size": 0.1, "mean_absolute_difference_in_changes_between_members_as_percent_of_their_mean_size": 5.4}}}, {"quantity": "C 1s binding energy from the Fermi level, in eV", "methods_and_checks": ["Plane-wave PAW DFT in VASP 6.6.1, as the difference of total energies with and without a core hole, corrected on a surface for the hole's periodic images. Each functional takes the same structure, which r²SCAN+rVV10 in our DFT code relaxed, mostly from a learned potential's proposal. Each element's binding energies are tied to one measured line, so the functionals' agreement on their size shows little, and it's their changes between members that test them. The runs have a frozen core, and on our test molecules r²SCAN's 2p shifts of Al, Si, P and S were on average 6 to 7% larger than all-electron PySCF's, by up to 0.6 eV, and some metals' were off by as large a share or more. A small shift whose initial- and final-state parts nearly cancel can be off by a larger one. A member with unlike atoms of an element gives the sort that its note names. Unless the quantity names an element, that atom can be of another element from one member to the next, as the one that binds comes first. Outside metals each face has its own zero, its vacuum level, so a change of binding energy between faces includes that of their potentials, and spectra wouldn't show it as it stands. Members can differ in their site and coverage, and their own records have the known errors."], "members": [{"member": "bare Co(0001)", "note": "1s of C in C2H5S, bonded to 2 H, C and S; its sort is unchecked against measurements", "r²SCAN": 284.92, "RPBE": 284.8, "PBEsol": 284.82}, {"member": "bare Cu(111)", "note": "1s of C in C2H5S, bonded to 2 H, C and S; its sort is unchecked against measurements", "r²SCAN": 284.6, "RPBE": 284.59, "PBEsol": 284.58}, {"member": "bare Mo(110)", "note": "1s of C in C2H5S, bonded to 2 H, C and S; its sort is unchecked against measurements", "r²SCAN": 284.96, "RPBE": 284.95, "PBEsol": 284.97}, {"member": "bare Ru(0001)", "note": "1s of C in C2H5S, bonded to 2 H, C and S; its sort is unchecked against measurements", "r²SCAN": 284.93, "RPBE": 284.94, "PBEsol": 284.94}, {"member": "bare W(110)", "note": "1s of C in C2H5S, bonded to 2 H, C and S; its sort is unchecked against measurements", "r²SCAN": 284.93, "RPBE": 284.91, "PBEsol": 284.95}], "agreement": {"margin": 0.1, "all methods": {"on_each_member's_sign": {"agree": 5, "disagree": 0}, "on_each_pair's_order": {"agree": 4, "disagree": 0, "too_close_to_tell": 6}}, "RPBE against r²SCAN": {"on_each_member's_sign": {"agree": 5, "disagree": 0}, "on_each_pair's_order": {"agree": 4, "disagree": 0, "too_close_to_tell": 6}, "mean_difference": -0.03, "mean_absolute_difference_as_percent_of_the_mean_size": 0.0, "mean_absolute_difference_in_changes_between_members_as_percent_of_their_mean_size": 37.0}, "PBEsol against r²SCAN": {"on_each_member's_sign": {"agree": 5, "disagree": 0}, "on_each_pair's_order": {"agree": 4, "disagree": 0, "too_close_to_tell": 6}, "mean_difference": -0.016, "mean_absolute_difference_as_percent_of_the_mean_size": 0.0, "mean_absolute_difference_in_changes_between_members_as_percent_of_their_mean_size": 37.0}}}, {"quantity": "shift from the substrate's own line, of a surface atom that the species has changed, in eV", "methods_and_checks": ["Plane-wave PAW DFT in VASP 6.6.1, as the difference of total energies with and without a core hole, corrected on a surface for the hole's periodic images. Each functional takes the same structure, which r²SCAN+rVV10 in our DFT code relaxed, mostly from a learned potential's proposal. Each element's binding energies are tied to one measured line, so the functionals' agreement on their size shows little, and it's their changes between members that test them. The runs have a frozen core, and on our test molecules r²SCAN's 2p shifts of Al, Si, P and S were on average 6 to 7% larger than all-electron PySCF's, by up to 0.6 eV, and some metals' were off by as large a share or more. A small shift whose initial- and final-state parts nearly cancel can be off by a larger one. A member with unlike atoms of an element gives the sort that its note names. Unless the quantity names an element, that atom can be of another element from one member to the next, as the one that binds comes first. Outside metals each face has its own zero, its vacuum level, so a change of binding energy between faces includes that of their potentials, and spectra wouldn't show it as it stands. Members can differ in their site and coverage, and their own records have the known errors."], "members": [{"member": "bare Co(0001)", "note": "2p3/2 of surface Co bonded to 9 Co, and to S of the species; its own record has a doubt; its sort is unchecked against measurements", "r²SCAN": -0.11, "RPBE": -0.16, "PBEsol": -0.17}, {"member": "bare Cu(111)", "note": "2p3/2 of surface Cu bonded to 9 Cu, and to S of the species; its sort is unchecked against measurements", "r²SCAN": -0.08, "RPBE": -0.07, "PBEsol": -0.07}, {"member": "bare Mo(110)", "note": "3d5/2 of surface Mo bonded to 10 Mo, and to S of the species; its sort is unchecked against measurements", "r²SCAN": -0.18, "RPBE": -0.19, "PBEsol": -0.19}, {"member": "bare Ru(0001)", "note": "3d5/2 of surface Ru bonded to 9 Ru, and to S of the species; its sort is unchecked against measurements", "r²SCAN": -0.28, "RPBE": -0.27, "PBEsol": -0.26}, {"member": "bare W(110)", "note": "4f7/2 of surface W bonded to H and 10 W, and to S of the species; its sort is unchecked against measurements", "r²SCAN": -0.09, "RPBE": -0.09, "PBEsol": -0.09}], "agreement": {"margin": 0.1, "all methods": {"on_each_member's_sign": {"agree": 3, "disagree": 0, "too_close_to_tell": 2}, "on_each_pair's_order": {"agree": 2, "disagree": 0, "too_close_to_tell": 8}}, "RPBE against r²SCAN": {"on_each_member's_sign": {"agree": 3, "disagree": 0, "too_close_to_tell": 2}, "on_each_pair's_order": {"agree": 3, "disagree": 0, "too_close_to_tell": 7}, "mean_difference": -0.008, "mean_absolute_difference_as_percent_of_the_mean_size": 10.8, "mean_absolute_difference_in_changes_between_members_as_percent_of_their_mean_size": null}, "PBEsol against r²SCAN": {"on_each_member's_sign": {"agree": 3, "disagree": 0, "too_close_to_tell": 2}, "on_each_pair's_order": {"agree": 2, "disagree": 0, "too_close_to_tell": 8}, "mean_difference": -0.008, "mean_absolute_difference_as_percent_of_the_mean_size": 13.5, "mean_absolute_difference_in_changes_between_members_as_percent_of_their_mean_size": null}}}]}